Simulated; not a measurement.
{"formula": "ScMgGaSn", "space_group": "Pmmm", "property": "optical response and colour of a metal", "method": {"name": "r²SCAN", "program": "dft", "known_error": "In our tests on 21 metals, its reflectance near 633 nm missed the measured one by 4 percentage points in the median, but by 19 to 28 in copper, TiN and AuAl₂, and in an earlier test by 38 in VN."}, "notes": ["The spectrum is that of independent particles, without local fields or spin–orbit coupling. The free electrons' damping isn't calculated, but taken as 0.1 eV. The transitions between bands are smeared by 0.1 eV, and their lifetimes, which would smooth peaks and dips, are left out.", "A reflectance is a flat surface's at normal incidence, and the colour is that of its mirror reflection in daylight. They and ε are means over polarisations. The film is free-standing and has that mean ε, and the sunlight is AM1.5G. The sphere is far smaller than the wavelength, and a value for a range is a mean over photon energy.", "The lowest plasmon is taken as the first energy at which ε₁ rises through zero with an ε₂ under 2, or under 5 if that zero is sharp. The strongest peak of energy loss can lie far higher. Over 8 eV ε₁ often grazes zero, so the plasmon can be many eV wide, and another zero could have counted. Its energy hasn't been tested against measurement."], "values": {"unscreened_plasma_energy_of_free_electrons_eV": 5.78, "least_unscreened_plasma_energy_over_polarisations_eV": 5.66, "polarisation_of_plasmon_and_onset": "none, as they are those of the mean ε", "lowest_plasmon_eV": 14.02, "interband_onset_eV": null, "reflectance_percent": {"450 nm": 58, "550 nm": 64, "633 nm": 64, "650 nm": 65}, "permittivity_at_633_nm": {"ε1": -8.9, "ε2": 25}, "interband_ε2": {"0.5 eV": 58, "0.75 eV": 28, "1 eV": 22, "1.25 eV": 23, "1.5 eV": 31, "2 eV": 24, "3 eV": 12, "5 eV": 9.8}, "plasmonic_quality_−ε1/ε2_at_633_nm": 0.35, "colour_CIELAB": {"L*": 84, "a*": -2, "b*": 5, "C*": 5}, "sunlight_absorbed_by_an_opaque_piece_percent": 35, "daylight_through_a_10_nm_film_percent": 19, "width_of_hyperbolic_range_eV": 0.0, "absorption_of_a_small_sphere_in_water_um2_per_um3": {"400 to 700 nm": 15, "700 to 1350 nm": 4.9}, "mean_interband_ε2_from_800_to_2500_nm": 29}, "structure": {"cell": {"a": 4.171, "b": 4.385, "c": 4.43}, "sites": [["Sc", "1a", 0, 0, 0], ["Mg", "1g", 0, 0.5, 0.5], ["Ga", "1f", 0.5, 0.5, 0], ["Sn", "1d", 0.5, 0, 0.5]], "relaxed_in": "r²SCAN", "starting_structure": "a calculated one from the Alexandria database"}, "ground_state": {"method": "r²SCAN", "program": "dft", "energy_above_hull_meV_per_atom": 72, "magnetic_order": "none"}, "notes_on_the_results": {"notes": ["The free electrons' plasma energy is 5.78 eV (5.9 along a, 5.7 along b and 5.7 along c). The mean ε₁ first rises through zero at 1.30 eV, but with an ε₂ of 26 that is too damped to count as a plasmon. The lowest zero that is sharp, or has little loss, is the plasmon at 14.02 eV.", "Up to 8 eV, the mean ε₂ of the transitions between bands has a local peak of 34 at 1.6 eV. It is already over 1 at 0.3 eV, the lowest energy that is looked at, so no onset is given. A clear window, in which it stays under 1 just above the plasmon, is looked for only where the plasmon lies under 5 eV.", "At 633 nm, depending on the polarisation, it reflects 60% along a, 65% along b and 68% along c, a contrast of 8 points.", "The absorption of a small sphere of it in water has no strong, clear peak between 0.5 and 5 eV, but rises to 49 μm² per μm³ by 5 eV. The sphere's plasmon needs ε₁ near −3.5 and a small ε₂.", "From 3.20 eV to 4.45 eV, ε₁ is negative for one polarisation and positive for another, and that is the widest of several such stretches. But to count as hyperbolic it has to be larger in size than ε₂ in both, and no such range is 0.05 eV wide. Within that stretch it comes nearest at 3.97 eV, where ε is 1.3 + 12i along a, −5.2 + 12i along b and −3.9 + 11i along c."]}, "run_times": {"this_property": ["r²SCAN single point with independent-particle optics (4 atoms, 686 k-points, 54 bands, k·p interpolation between the k-points): 44 s on 4 vCPUs (AMD EPYC)."]}}